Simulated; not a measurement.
{"material": "amorphous In₇₅Zn₂₅ oxide", "family": "amorphous oxide semiconductors", "design": {"base": "In", "second": "Zn", "second_percent": 25, "third": null, "third_percent": 0, "fourth": null, "fourth_percent": 0}, "nominal_atomic_percent": {"In": 31.58, "O": 57.89, "Zn": 10.53}, "method": "The learned potential PET-MAD-S 1.6 cooled 6 melts of about 101 atoms (starting temperature 3200 to 3600 K) at 70 to 78 K/ps, with its pressure corrected to DFT's, to 45% of their starting temperature, and then to 300 K in a few ps. r²SCAN+rVV10 then relaxed each glass's atoms and volume at 0 K. Springs kept the hot anions from pairing. So fast a quench leaves more disorder than a real glass has, and the composition may really crystallise or unmix. VASP then calculated the cells in r²SCAN+rVV10 at one k-point, without spin. A cell counts as relaxed if no force is over 0.15 eV/Å. A learned potential proposes how the ions follow a strain or a field, and directions in which it slides are pinned. That can leave one cell's modulus a fifth too high. The moduli are Voigt's averages, an upper bound. Neighbours are counted within 1.32 times the cation's usual distance to its three nearest anions, and their means are over the cations. The mean bond length averages each kind of bond's median. The formation energy is from the elements' crystals and molecules, whose runs had their own cutoff and k-meshes, with no correction. The electrons' responses are plain r²SCAN's. ε∞ is from our DFT code, by perturbation theory on a 3×3×3 mesh, with the cells as VASP had relaxed them. The ions' part of κ is VASP's, with Born charges from a finite field at one k-point. The spectrum is VASP's, of independent electrons on a 3×3×3 mesh, with the empty bands raised by HSE06's shift. Tauc's line is fitted where α is 30,000 to 200,000 per cm, and no gap is given where it ends well below the cells' lowest transitions. The index is at 633 nm, from our DFT code's ε∞, with that spectrum's dispersion.", "check_against_measurements": {"summary": "Against measurements on dense films and bulk glasses of oxides and oxynitrides, this method's mean error, and its root-mean-square error in a change, were: density 1% low and 5% (45 cases); Young's modulus 18% low and 21% (29 cases); index 1% high and 3% (34 cases); dielectric constant κ 3% low and 37% (76 cases); Tauc gap 13% low and 23% (31 cases, and 1 with no value). Over amorphous materials of all sorts, they were 1% high and 2% for 50 bond lengths, and 1% high and 13% for 53 coordination numbers. No formation energy or thermal conductivity was compared. Those cases had ε∞ from VASP's finite field at one k-point, so the index and κ with our DFT code's ε∞ haven't been compared with measurements.", "properties": {"density": {"bar": "met", "least_change_taken_as_resolved": "12%"}, "Young's modulus": {"bar": "missed, with an error in a change of 21% (23% among films), against a bar of 11% and 64% for predicting no change", "least_change_taken_as_resolved": "26%"}, "refractive index": {"bar": "missed, with an error in a change of 4.1% among films, against a bar of 3.5% and 19% for predicting no change", "least_change_taken_as_resolved": "7%"}, "dielectric constant κ": {"bar": "missed, with an error in a change of 37% (45% among films), against a bar of 15% and 90% for predicting no change", "least_change_taken_as_resolved": "57%"}, "mean bond length": {"bar": "missed, with an error in a change of 2.7% among films, against a bar of 2% and 22% for predicting no change", "least_change_taken_as_resolved": "4%"}, "mean coordination number": {"bar": "missed, with an error in a change of 13% (15% among films), against a bar of 10% and 69% for predicting no change", "least_change_taken_as_resolved": "17%"}}}, "density_g_per_cm3": {"mean": 6.611, "standard_error": 0.015, "cells": 6}, "youngs_modulus_gpa": {"mean": 106.084, "standard_error": 1.425, "cells": 6}, "refractive_index": {"mean": 2.234, "standard_error": 0.006, "cells": 4}, "static_dielectric_constant": {"mean": 15.995, "standard_error": 0.206, "cells": 4}, "mean_coordination": {"mean": 5.254, "standard_error": 0.029, "cells": 6}, "mean_bond_length_angstrom": {"mean": 2.126, "standard_error": 0.003, "cells": 6}, "formation_energy_ev_per_atom": {"mean": -1.724, "standard_error": 0.004, "cells": 6}, "reuss_lower_bound_on_youngs_modulus_gpa": 98.531, "neighbours": {"In": {"O": {"number": 5.568, "median_distance_angstrom": 2.161}}, "O": {"In": {"number": 3.037, "median_distance_angstrom": 2.161}, "Zn": {"number": 0.784, "median_distance_angstrom": 1.99}}, "Zn": {"O": {"number": 4.312, "median_distance_angstrom": 1.99}}}, "notes_on_the_results": {"remarks": ["HSE06's highest filled and lowest empty levels at Γ, which may be a defect's, lie 1.98, 2.13, 1.88, 1.97 eV apart in the cells. It puts the six levels on each side of the gap 1.12 eV further apart, on average, than r²SCAN does.", "No Tauc gap is given, since the fitted line ends below the cells' lowest transitions.", "The cells' own indices are 2.249, 2.228, 2.219, 2.239, and those cells' mean density is 6.629 g/cm³.", "These cells' mean spectrum absorbs at the index's wavelength (α is about 2,000 cm⁻¹), so that figure is the real part."]}, "run_times": ["melt and quench on the learned potential PET-MAD-S 1.6, 6 runs (100 to 102 atoms): 2,387 to 3,920 s each on 16 vCPUs (AMD EPYC, Intel Xeon).", "r²SCAN response to a field in our DFT code, 4 runs (100 to 102 atoms): 31 to 38 s each on one H100."]}